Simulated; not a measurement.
{"formula": "Nb2RuSi2", "space_group": "P4/mbm", "property": "Bader charges", "method": {"name": "r²SCAN, with Bader's analysis of the density", "program": "our DFT code", "known_error": "In our tests on over 100 crystals, our DFT code's and VASP's mean charges of an element differed by 0.01 e in the median, and by about 0.3 e at most, in perchlorates, where our DFT code's match a calculation with all the electrons."}, "notes": ["A Bader charge is not an oxidation state: in a salt it's usually smaller, and in an alloy it also counts how the atoms share the space.", "Our own script averages the atoms' charges, and gives any maximum of the density on a bond between two like atoms of a non-metal or metalloid to those atoms.", "Electrons between the atoms, as in an electride, count as an atom's unless the density has a maximum there."], "structure": {"cell": {"a": 6.09, "c": 4.079}, "sites": [["Nb", "4g", 0.1598, 0.6598, 0], ["Ru", "2b", 0, 0, 0.5], ["Si", "4h", 0.3611, 0.8611, 0.5]], "relaxed_in": "r²SCAN", "starting_structure": "a calculated one from the Alexandria database"}, "values": {"mean_charges_e": {"Nb": 1.06, "Ru": -1.3, "Si": -0.41}, "mean_basin_volumes_Å3": {"Nb": 14.3, "Ru": 19.3, "Si": 13.8}}, "ground_state": {"method": "r²SCAN", "program": "our DFT code", "energy_above_hull_meV_per_atom": 56, "magnetic_order": "none"}, "run_times": {"this_property": ["Our DFT code, r²SCAN single point with Bader charges (10 atoms, 588 k-points): 39 s on 4 vCPUs (AMD EPYC)."]}}